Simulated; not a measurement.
{"formula": "CuAuIn2S4", "space_group": "Fmm2", "property": "point defect", "of": {"defect": "Mg on Cu's site"}, "method": {"name": "HSE06 supercell at one k-point, with the atoms held where r²SCAN left them after a search in PBEsol, and corrected for its size", "program": "VASP 6.6.1, with our DFT code for the band gap and the permittivities, and pydefect 0.10.1 for the correction"}, "notes": ["Charges from +1 to −1 were calculated, in a supercell of 48 atoms whose images lie 10.6 Å apart. There, at one mean-value k-point, away from Γ, VASP relaxed ten defect structures with PBEsol, and then, with r²SCAN, the best at each charge that the defect held. A relaxation stops, often at its first step in the second functional, once it is predicted to gain under 4 meV more in the first or 8 meV in the second, and that gain is counted. One that runs out of steps may have up to 50 meV left. The size correction (after Kumagai and Oba) uses a static permittivity of 10.2 to 12.8 by axis.", "Only the nearest neighbours are listed, so longer bonds may be left out.", "A shallow level's depth isn't the hybrid's own, since the model takes its mass and permittivity from the study in r²SCAN.", "The remaining notes are on the crystal's structure and ground state.", "r²SCAN puts Cu's and Ag's filled d levels too high, so such a compound's gap is typically 0.6 to 1.1 eV too narrow, and can close."], "caution": "Some of these results are doubtful; see the notes after them.", "structure": {"cell": {"a": 7.994, "b": 7.987, "c": 11.441}, "sites": [["Cu", "4a", 0, 0, 0], ["Au", "4a", 0, 0, 0.4008], ["In", "8b", 0.25, 0.25, 0.2263], ["S", "8c", 0, 0.2469, 0.0972], ["S", "8d", 0.2151, 0, 0.8612]], "relaxed_in": "r²SCAN", "starting_structure": "a calculated one from the Alexandria database"}, "values": {"host_band_gap_eV": 1.75, "stable_charges": [1, 0], "transition_levels": [{"charges": "+1/0", "above_valence_band_eV": 1.73, "below_conduction_band_eV": 0.02, "kind": "shallow donor"}]}, "ground_state": {"method": "r²SCAN", "program": "our DFT code", "energy_above_hull_meV_per_atom": 51, "magnetic_order": "none"}, "notes_on_the_results": {"notes": ["VASP then ran HSE06 on two of the defect's structures and on the perfect cell, with the atoms held. Those are the states that were stable in r²SCAN or might become so, and the hybrid hasn't tested any other charge. The valence-band top is the perfect cell's highest level, moved by r²SCAN's step from its k-point to the true top, and the gap of 1.8 eV is HSE06's by our DFT code. These values leave out spin–orbit coupling, which hardly changes the ground state's gap.", "As the Fermi level rises through the gap, the defect's charge goes from +1 to 0. (+1/0) is shallow: no deeper state of its electron was found, and a hydrogen-like model with a calculated band mass of 0.24 free-electron masses binds it by roughly 0.024 eV. No negative state was found to be stable in the gap.", "Counting from the valence-band top, the study from r²SCAN's energies, in the same gap, has (+1/0) shallow, about 0.024 eV from the conduction-band bottom by a hydrogen-like model.", "At a charge of +1, it has 4 S at 2.40 to 2.46 Å, where Cu had 4 S at 2.26 to 2.34 Å.", "In HSE06 some of the charge is in a band at a charge of 0, so that state is left out.", "At a charge of −1 the extra electrons spread widely from each of the search's usual starting structures that settled in PBEsol, whose conduction band lies too low. So four distorted starting structures were relaxed again at a k-point where that band lies 0.50 eV higher. The lowest structure that kept those electrons localised gave no such state back at the usual k-point, with its atoms held. A DX centre isn't ruled out.", "These further numbers aren't settled. A state at a charge of 0 isn't counted, since some of the charge is in a band. If it is counted, then by HSE06's own states, at +1 and 0, (+1/0) lies 0.36 eV inside the conduction band. The energy of so spread an electron depends on the cell. At its one k-point, the perfect crystal's lowest empty level lies 0.66 eV above the conduction-band bottom, and the electron gains up to 0.12 eV by exchange with itself."], "on_the_method": {"known_error": "Twenty donors' levels were 0.13 eV from measured ones on average, but the eight deeper than 0.1 eV were 0.3 off and the worst 1.2."}}, "run_times": {"this_property": ["Our DFT code, r²SCAN single point (8 atoms, 4×4×4 k-mesh): 11 s on 4 vCPUs (Intel Xeon).", "Our DFT code, HSE06 single point with band energies (8 atoms, 75 k-points, bands at 1 k-point): 56 s on 16 vCPUs (Intel Xeon).", "Our DFT code, r²SCAN single point with band energies (8 atoms, 5×5×5 k-mesh, bands at 4 k-points): 10 s on 4 vCPUs (Intel Xeon).", "Our DFT code, r²SCAN DFPT Γ-point phonons, permittivity and Born charges with their ground state (8 atoms, 128 k-points, 432-point k-mesh for the density and further k-points of its own for the field's response): 2.1 min on 16 vCPUs (Intel Xeon).", "pydefect, finite-size charge corrections, 11 runs: 2 to 3 s each on 4 vCPUs, summing to 28 s.", "Its runs, timed or not, include those on the perfect crystal, and the semilocal search for the defect's structures."]}}